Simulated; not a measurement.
{"formula": "Mg3CdO4", "space_group": "Pmmm", "property": "Seebeck coefficient against doping and temperature", "of": {"carriers": "electrons"}, "method": {"name": "Boltzmann equation at a constant relaxation time, on r²SCAN's bands with spin–orbit coupling", "program": "The DFT code and BoltzTraP2 26.3.1", "known_error": "In our only tests with gaps over 1 eV in r²SCAN, on three oxides and TiCoSb, whose gaps reach 2.2 eV, it fell short of all 14 measured coefficients, typically by a third."}, "notes": ["BoltzTraP2 interpolated the bands from 331 k-points that symmetry leaves distinct, and misses further points near the edges by about 1 meV.", "Each mass is that of one parabolic band with as many electrons and the same conductivity or Seebeck coefficient.", "The values without an axis are for grains of all orientations side by side.", "While one sign of carrier conducts, the coefficient depends on how the relaxation time changes with energy, and not on its length. The second set of values has scattering in proportion to the density of states, which in doped crystals missed measurements by more, nearly always falling short, and sometimes had the wrong sign.", "The highest power factor is sought among the dopings of 10¹⁷ to 10²¹ per cm³ that give the coefficient the carriers' own sign, and leave the Fermi level within 0.5 eV of the gap.", "Doping only moves the Fermi level in the static crystal's bands, which is crude at 10²¹ per cm³. Phonon drag and polarons are left out, and whether the crystal can be so doped or so heated isn't calculated.", "The remaining notes are on the crystal's structure and ground state.", "The gap in r²SCAN is typically 20 to 30% too narrow, by our tests."], "caution": "Some of these results are doubtful; see the notes after them.", "values": {"net_doping_per_cm3": [1e+18, 1e+19, 1e+20, 1e+21], "seebeck_coefficient_microvolt_per_K": {"300 K": [-346, -162, -45, null], "600 K": [-436, -243, -87, null], "900 K": [-490, -295, -123, null]}, "seebeck_coefficient_with_scattering_by_density_of_states_microvolt_per_K": {"300 K": [-296, -122, -26, null], "600 K": [-386, -196, -54, null], "900 K": [-438, -244, -81, null]}, "seebeck_coefficient_by_axis_microvolt_per_K": {"a": {"300 K": [-346, -162, -45, null], "600 K": [-436, -243, -87, null], "900 K": [-490, -294, -122, null]}, "b": {"300 K": [-346, -162, -46, null], "600 K": [-436, -244, -88, null], "900 K": [-491, -296, -124, null]}, "c": {"300 K": [-346, -162, -45, null], "600 K": [-436, -243, -87, null], "900 K": [-489, -294, -122, null]}}, "conductivity_over_relaxation_time_1e18_per_ohm_m_s": {"300 K": [0.087, 0.86, 7.9, null], "600 K": [0.084, 0.83, 7.8, null], "900 K": [0.081, 0.81, 7.6, null]}, "conductivity_over_relaxation_time_by_axis_1e18_per_ohm_m_s": {"a": {"300 K": [0.082, 0.81, 7.4, null], "600 K": [0.079, 0.78, 7.3, null], "900 K": [0.076, 0.76, 7.1, null]}, "b": {"300 K": [0.087, 0.86, 8.0, null], "600 K": [0.084, 0.84, 7.8, null], "900 K": [0.082, 0.81, 7.7, null]}, "c": {"300 K": [0.093, 0.91, 8.3, null], "600 K": [0.089, 0.88, 8.2, null], "900 K": [0.086, 0.85, 8.0, null]}}, "fermi_level_above_the_conduction_band_bottom_eV": {"300 K": [-0.04, 0.04, 0.23, null], "600 K": [-0.13, 0.0, 0.22, null], "900 K": [-0.25, -0.06, 0.21, null]}, "conductivity_mass_in_electron_masses": {"300 K": [0.32, 0.33, 0.36, null], "600 K": [0.33, 0.34, 0.36, null], "900 K": [0.35, 0.35, 0.37, null]}, "seebeck_mass_in_electron_masses": {"300 K": [0.32, 0.32, 0.33, null], "600 K": [0.32, 0.32, 0.33, null], "900 K": [0.32, 0.33, 0.33, null]}, "highest_power_factor_over_relaxation_time_1e10_W_per_m_K2_s": {"300 K": 2.3, "600 K": 6.4, "900 K": 12}, "doping_at_that_power_factor_per_cm3": {"300 K": 1e+19, "600 K": 4e+19, "900 K": 8e+19}, "seebeck_coefficient_at_that_power_factor_microvolt_per_K": {"300 K": -136, "600 K": -136, "900 K": -135}, "gap_of_these_bands_eV": 2.57}, "structure": {"cell": {"a": 3.06, "b": 4.381, "c": 6.207}, "sites": [["Mg", "1a", 0, 0, 0], ["Mg", "2t", 0.5, 0.5, 0.2396], ["Cd", "1c", 0, 0, 0.5], ["O", "1e", 0, 0.5, 0], ["O", "1g", 0, 0.5, 0.5], ["O", "2s", 0.5, 0, 0.2234]], "relaxed_in": "r²SCAN", "starting_structure": "a calculated one from the Open Quantum Materials Database"}, "ground_state": {"method": "r²SCAN", "program": "dft", "energy_above_hull_meV_per_atom": 83, "magnetic_order": "none"}, "notes_on_the_results": {"notes": ["The bands have a gap of 2.57 eV, against a gap of 2.57 eV without spin–orbit coupling.", "Within 0.3 eV of their bottom, the conduction bands have minima at Γ (one valley).", "A null Seebeck coefficient at one doping is where the Fermi level would lie over 0.5 eV beyond the gap, which wasn't calculated.", "The remaining notes are on the crystal's structure and ground state.", "Another structure of this formula, one built by analogy with a form of Ca₃CdO₄, in space group Cmmm, lies 6 meV per atom below the crystal."]}, "run_times": {"this_property": ["r²SCAN+SOC single point with band energies, 3 runs (8 atoms, 108 k-points): from 9 s (bands at 90 k-points) to 11 s (bands at 177 k-points) on 16 vCPUs (Intel Xeon), summing to 29 s.", "BoltzTraP2, band interpolation and Boltzmann transport (8 atoms, 4 bands, 331 irreducible k-points): 7 s on 4 vCPUs (AMD EPYC).", "BoltzTraP2, band interpolation and search for valleys (8 atoms, 4 bands, 331 irreducible k-points): 4 s on 4 vCPUs (AMD EPYC).", "Together these used 8.5 vCPU-minutes."]}}